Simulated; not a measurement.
{"formula": "NaYTeS", "space_group": "R3m", "property": "band gap", "method": {"name": "HSE06, without phonons or spin–orbit coupling, but for the values that name the coupling", "program": "dft", "known_error": "In our tests on 150 semiconductors to which it gave 1 to 4 eV, HSE06 missed the measured gap by 0.3 eV on average, and was up to about 1 eV too narrow in ionic ones."}, "notes": ["The change that spin–orbit coupling makes to the gap is from HSE06 made self-consistent with it.", "In our tests on 16 gaps under 4 eV, HSE06 with the coupling was 0.2 eV narrower than measured on average, and it can be 1 eV narrower in an ionic crystal.", "Coordinates of k are in the reciprocal axes of the conventional cell."], "structure": {"cell": {"a": 4.166, "c": 21.139}, "sites": [["Na", "3a", 0, 0, 0], ["Y", "3a", 0, 0, 0.4825], ["Te", "3a", 0, 0, 0.2378], ["S", "3a", 0, 0, 0.7499]], "relaxed_in": "r²SCAN+rVV10", "starting_structure": "a calculated one from the Open Quantum Materials Database"}, "values": {"band_gap_eV": 1.87, "gap_type": "indirect", "valence_top_at": "Γ", "conduction_bottom_at": "zone-boundary point k = (0, 0.5, 1)", "least_direct_gap_eV": 2.92, "least_direct_gap_at": "zone-boundary point k = (0, 0.5, 1)", "band_gap_with_spin_orbit_eV": 1.6, "least_direct_gap_with_spin_orbit_eV": 2.82}, "ground_state": {"method": "r²SCAN+rVV10", "program": "dft", "energy_above_hull_meV_per_atom": 41, "band_gap_eV": 1.47, "band_gap_with_spin_orbit_eV": 1.23, "magnetic_order": "none"}, "run_times": {"this_property": ["HSE06 single point with band energies (4 atoms, 196 k-points, bands at 2 k-points): 24 s on 16 vCPUs (Intel Xeon).", "HSE06 single point (4 atoms, 32 k-points): 9 s on 16 vCPUs (Intel Xeon).", "HSE06+SOC single point (4 atoms, 32 k-points): 28 s on 16 vCPUs (Intel Xeon).", "Together these used 16 vCPU-minutes."]}}